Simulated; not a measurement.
{"material": "amorphous SiO₂/largely crystalline HfO₂ with an oxide layer of 75% Dy and 25% Ca", "family": "dipole layers between amorphous silica and largely crystalline hafnia", "design": {"dopant": "Ca", "codopant": "Dy", "share": 75}, "added_cations_1e14_per_cm2": {"Ca": 1.81, "Dy": 5.44}, "method": "Learned potentials made this structure. NEP89 quenched the two films, and PET-MAD relaxed them, and then, with every mass set to 25 u, melted the middle of the stack at 5000 K, held it at 3200 K for 4.5 ps, cooled it to 1400 K in 9 ps and then to 100 K, and relaxed it. r²SCAN in our DFT code at 500 eV (PAW, Γ point, dipole correction) then relaxed it for up to 12 steps, towards 0.12 eV/Å. Atoms tagged 0 stayed where the potentials put them, and those tagged 2 moved as one body. The undoped stacks' and crystalline oxides' values were calculated beforehand in our DFT code, with the same PAW files. A threshold shift is the vacuum step of a blank, which is the same stack with a layer of HfO₂, less this stack's. The learned potential is poor for open 4f shells, so it melted Y in place of Dy, and only the DFT relaxation tells the two apart. There Dy is trivalent, with its 4f electrons held in the core, so their levels are left out of the gap.", "check_against_measurements": "This method missed its check: for six elements, differences between mean shifts were 0.32 V off, where 0.25 was allowed and predicting no change gives 0.44. That supports a large change's direction, and not its size. The other quantities are unchecked. No measured shift was compared for Ca. Measured with Dy alone, in other stacks: about −0.25 V from a 1 nm cap, of which an unknown share reached the interface (Van Elshocht et al., Journal of Vacuum Science and Technology B 27, 209, 2009).", "limits": "There is no silicon channel, gate metal or fixed charge, and the layer was put at the interface by hand. The potentials have no explicit long-range electrostatics. PET-MAD's energies favour large dipoles more than r²SCAN's do, so it probably exaggerates differences between layers. The slab's free faces can set its gap. The melt's height is fixed by an assumed volume for each oxide, which the added thickness mostly repeats.", "note": "This is one small glass. Its step scatters from glass to glass by 0.6 to 1.2 V, depending on the layer, so only the mean of many is a prediction. A state's shares are as our DFT code divides it among the atoms, and another division would give other shares.", "caution": "Some of these results are doubtful; see the notes after them.", "zero_of_the_shifts": "The blank only adds HfO₂ to HfO₂, which should shift nothing, yet its vacuum step lies 0.26 ± 0.05 V from that of the stack with no layer, for an unknown cause. So the zero of these shifts is unsure by about that much, and those from the blank were mostly more negative than the measured ones.", "threshold_shift_of_all_cells_V": {"mean": -0.595, "standard_error": 0.078, "cells": 128, "mean_from_the_stack_with_no_layer": -0.33}, "r2SCAN": {"vacuum_step_hafnia_less_silica_eV": -1.103, "slab_gap_eV": 3.598, "highest_filled_state_shares": {"Si": 0.0, "O": 0.94, "Hf": 0.01, "Dy": 0.04, "Ca": 0.0}, "lowest_empty_state_shares": {"Si": 0.0, "O": 0.42, "Hf": 0.56, "Dy": 0.01, "Ca": 0.0}, "threshold_shift_V": -0.441, "largest_force_left_eV_per_angstrom": 0.331, "dopants": {"Ca": {"effective_coordination_number": 4.17, "oxygen_bond_angstrom": 2.327, "share_of_its_oxygens_on_Si": 0.33, "share_of_its_oxygens_on_Hf": 0.78}, "Dy": {"effective_coordination_number": 5.11, "oxygen_bond_angstrom": 2.259, "share_of_its_oxygens_on_Si": 0.46, "share_of_its_oxygens_on_Hf": 0.58}}, "Si_O_Si_bridges": 42, "oxygens_on_one_Si": 12, "O_O_bonds": 0}, "structure_from_the_learned_potentials": {"cell_angstrom": [10.5, 10.5, 29.0], "elements": "Si O Si Si Si O O O O Si O O Si O O O O O Si O O Si O O Si Si O Si O Si O O O O Si O O Si O Si O O O Si Si O Si Si Si O Si O O O Si O O O O O O O O Si O O O O O Si O O Hf O Hf O O O O O O Hf O O O Hf Hf O Hf O O Hf Hf Hf O O Hf O Hf O O Hf Hf Hf O Hf O O O Hf O O Hf Hf Hf O O O O O O Hf O O Hf O O O O O O O O O O Hf O O Hf Hf O O O O O O O Dy Ca O O O Dy Dy O Dy O Ca O Dy O Dy O", "tags": "0000100111000100000111001101100111011011100001101100001110011011110010002212121222122121222221112111211221222211221221211221112222211111121111111111111111111111111", "positions_angstrom": [[8.664, 9.329, 6.231], [10.185, 8.838, 6.17], [7.684, 6.596, 6.084], [7.259, 2.282, 8.51], [9.135, 0.696, 10.671], [2.057, 10.131, 6.152], [5.978, 1.662, 7.716], [3.733, 7.396, 12.021], [1.48, 7.795, 13.604], [2.703, 2.31, 9.127], [9.453, 3.037, 5.237], [3.985, 9.291, 7.627], [4.941, 5.082, 6.257], [10.198, 10.21, 9.895], [10.035, 4.465, 7.486], [1.264, 8.725, 8.216], [8.048, 9.364, 7.751], [1.68, 3.224, 8.283], [7.469, 8.053, 8.55], [1.737, 8.887, 11.044], [3.5, 7.319, 9.359], [4.421, 9.336, 14.446], [6.226, 5.941, 5.741], [8.746, 0.332, 5.62], [5.116, 4.378, 9.228], [5.203, 6.646, 15.753], [8.416, 2.32, 7.394], [8.801, 7.132, 10.86], [4.048, 3.181, 9.405], [5.539, 1.998, 6.17], [4.389, 0.881, 5.9], [10.072, 5.423, 12.17], [2.212, 5.715, 11.001], [8.067, 1.651, 9.774], [3.386, 0.126, 6.941], [2.059, 1.76, 10.497], [0.266, 4.59, 9.914], [2.026, 5.938, 6.104], [8.328, 7.579, 12.338], [2.463, 8.401, 12.465], [6.631, 3.645, 9.273], [6.88, 1.986, 5.248], [7.811, 8.13, 5.483], [4.512, 8.522, 8.928], [0.859, 4.606, 8.4], [5.886, 9.458, 13.831], [1.142, 2.011, 11.822], [1.22, 8.806, 6.594], [0.891, 4.917, 11.402], [4.855, 5.386, 10.494], [9.922, 4.499, 5.857], [8.8, 5.603, 5.462], [1.813, 5.718, 7.705], [5.887, 7.891, 8.41], [3.615, 6.45, 10.713], [1.361, 3.586, 12.198], [3.28, 9.559, 13.258], [4.932, 5.23, 7.861], [3.539, 5.602, 5.639], [10.026, 1.964, 11.311], [1.416, 1.081, 13.05], [0.9, 5.006, 5.341], [4.998, 9.35, 10.24], [0.656, 8.852, 9.792], [10.246, 7.535, 10.169], [8.174, 0.051, 11.734], [4.967, 3.49, 5.946], [1.839, 7.519, 5.851], [6.083, 8.881, 20.124], [8.409, 1.913, 5.823], [7.998, 6.759, 7.698], [3.024, 1.074, 8.185], [6.31, 5.29, 22.237], [7.422, 3.54, 21.947], [4.002, 10.128, 19.744], [10.143, 0.037, 21.749], [3.636, 1.928, 19.422], [7.753, 1.791, 23.761], [6.212, 5.177, 20.089], [4.944, 1.787, 23.713], [10.142, 3.533, 21.745], [3.646, 0.037, 23.336], [1.86, 6.436, 17.14], [2.174, 0.036, 21.944], [7.424, 0.042, 21.947], [0.83, 7.493, 15.544], [1.059, 1.787, 22.226], [3.789, 5.372, 19.363], [1.06, 8.787, 22.228], [2.502, 8.788, 23.758], [2.501, 1.79, 23.752], [8.898, 3.537, 23.334], [1.06, 5.286, 22.227], [4.806, 3.553, 19.642], [5.195, 6.888, 17.371], [1.143, 9.374, 16.373], [6.311, 8.791, 22.235], [7.43, 6.963, 18.633], [9.285, 7.374, 19.682], [1.03, 5.346, 20.122], [4.894, 0.04, 21.753], [6.652, 4.23, 15.085], [5.39, 6.994, 19.362], [8.898, 0.039, 23.336], [7.755, 5.288, 23.763], [1.854, 1.819, 18.376], [10.196, 1.788, 23.705], [4.945, 5.289, 23.711], [2.172, 7.037, 21.945], [6.308, 1.79, 22.236], [7.594, 4.416, 13.324], [0.95, 3.664, 18.035], [3.647, 7.036, 23.337], [3.644, 3.537, 23.336], [0.368, 9.533, 18.261], [10.141, 7.036, 21.745], [4.944, 8.787, 23.708], [9.465, 7.971, 15.169], [2.501, 5.287, 23.757], [5.268, 10.438, 18.355], [0.872, 2.059, 20.154], [8.9, 7.038, 23.336], [7.754, 8.794, 23.762], [8.843, 9.364, 19.527], [2.185, 6.621, 19.066], [7.728, 0.245, 17.418], [4.893, 7.038, 21.752], [10.196, 5.285, 23.702], [4.893, 3.537, 21.753], [2.173, 3.539, 21.94], [10.196, 8.782, 23.704], [0.042, 0.932, 17.799], [0.868, 8.217, 19.861], [6.337, 1.771, 20.135], [3.618, 8.116, 19.459], [7.148, 0.069, 19.287], [2.744, 2.198, 16.557], [7.422, 7.041, 21.952], [7.53, 4.767, 18.382], [10.268, 3.722, 19.661], [4.804, 5.092, 15.371], [2.218, 10.313, 18.802], [6.781, 6.675, 15.243], [9.942, 7.708, 17.806], [6.809, 2.354, 15.468], [4.264, 7.81, 15.096], [0.276, 5.611, 15.012], [1.425, 4.087, 15.981], [7.872, 8.28, 16.671], [8.654, 3.06, 18.62], [8.084, 4.607, 16.432], [7.837, 8.263, 10.076], [6.551, 9.17, 11.829], [8.854, 2.049, 16.634], [8.984, 5.332, 19.721], [1.78, 0.676, 15.131], [0.181, 2.394, 15.458], [5.11, 1.464, 16.679], [8.167, 5.745, 10.375], [8.884, 6.266, 14.004], [3.96, 10.482, 15.475], [8.425, 3.961, 11.332], [5.857, 3.609, 17.98]]}, "structure_after_r2SCAN": {"cell_angstrom": [10.5, 10.5, 29.0], "elements": "Si O Si Si Si O O O O Si O O Si O O O O O Si O O Si O O Si Si O Si O Si O O O O Si O O Si O Si O O O Si Si O Si Si Si O Si O O O Si O O O O O O O O Si O O O O O Si O O Hf O Hf O O O O O O Hf O O O Hf Hf O Hf O O Hf Hf Hf O O Hf O Hf O O Hf Hf Hf O Hf O O O Hf O O Hf Hf Hf O O O O O O Hf O O Hf O O O O O O O O O O Hf O O Hf Hf O O O O O O O Dy Ca O O O Dy Dy O Dy O Ca O Dy O Dy O", "tags": "0000100111000100000111001101100111011011100001101100001110011011110010002212121222122121222221112111211221222211221221211221112222211111121111111111111111111111111", "positions_angstrom": [[8.664, 9.329, 6.231], [10.185, 8.838, 6.17], [7.684, 6.596, 6.084], [7.259, 2.282, 8.51], [9.141, 0.738, 10.668], [2.057, 10.131, 6.152], [5.978, 1.662, 7.716], [3.854, 7.439, 11.94], [1.833, 8.442, 13.472], [2.717, 2.316, 9.107], [9.453, 3.037, 5.237], [3.985, 9.291, 7.627], [4.941, 5.082, 6.257], [10.239, 10.289, 9.896], [10.035, 4.465, 7.486], [1.264, 8.725, 8.216], [8.048, 9.364, 7.751], [1.68, 3.224, 8.283], [7.469, 8.053, 8.55], [1.982, 9.089, 10.855], [3.523, 7.294, 9.327], [4.666, 9.641, 14.25], [6.226, 5.941, 5.741], [8.746, 0.332, 5.62], [5.128, 4.374, 9.218], [5.211, 6.962, 15.498], [8.416, 2.32, 7.394], [8.849, 7.276, 10.868], [4.062, 3.176, 9.396], [5.539, 1.998, 6.17], [4.389, 0.881, 5.9], [10.146, 5.344, 12.187], [2.259, 5.742, 11.04], [8.055, 1.645, 9.765], [3.386, 0.126, 6.941], [2.058, 1.719, 10.434], [0.307, 4.626, 9.915], [2.026, 5.938, 6.104], [8.359, 7.646, 12.354], [2.818, 8.725, 12.242], [6.651, 3.664, 9.256], [6.88, 1.986, 5.248], [7.811, 8.13, 5.483], [4.512, 8.522, 8.928], [0.859, 4.606, 8.4], [6.27, 9.702, 14.044], [1.151, 1.999, 11.744], [1.22, 8.806, 6.594], [0.964, 4.89, 11.4], [4.887, 5.371, 10.489], [9.922, 4.499, 5.857], [8.8, 5.603, 5.462], [1.813, 5.718, 7.705], [5.887, 7.891, 8.41], [3.657, 6.447, 10.69], [1.496, 3.548, 12.123], [4.012, 9.753, 12.732], [4.932, 5.23, 7.861], [3.539, 5.602, 5.639], [10.02, 2.022, 11.297], [1.43, 0.96, 12.886], [0.9, 5.006, 5.341], [5.019, 9.384, 10.197], [0.737, 8.96, 9.789], [10.339, 7.684, 10.302], [8.182, 0.066, 11.724], [4.967, 3.49, 5.946], [1.839, 7.519, 5.851], [6.753, 9.397, 19.605], [8.409, 1.913, 5.823], [7.998, 6.759, 7.698], [3.024, 1.074, 8.185], [6.903, 5.847, 21.689], [8.015, 4.097, 21.399], [4.506, 10.719, 19.256], [10.736, 0.595, 21.201], [4.239, 2.503, 18.888], [8.346, 2.348, 23.213], [6.785, 5.731, 19.54], [5.537, 2.344, 23.165], [10.735, 4.09, 21.197], [4.239, 0.594, 22.788], [2.527, 6.879, 16.632], [2.767, 0.594, 21.396], [8.017, 0.599, 21.399], [1.114, 7.93, 15.327], [1.652, 2.344, 21.678], [4.265, 5.928, 18.988], [1.653, 9.344, 21.68], [3.095, 9.345, 23.21], [3.094, 2.347, 23.204], [9.491, 4.094, 22.786], [1.653, 5.843, 21.679], [5.334, 4.194, 19.084], [5.38, 7.425, 17.048], [1.431, 9.841, 16.015], [6.904, 9.348, 21.687], [7.931, 7.527, 17.987], [9.88, 7.886, 19.206], [1.527, 5.983, 19.581], [5.487, 0.597, 21.205], [6.695, 4.619, 14.916], [5.941, 7.588, 18.936], [9.49, 0.597, 22.788], [8.348, 5.846, 23.215], [2.417, 2.427, 17.898], [10.789, 2.345, 23.157], [5.538, 5.846, 23.163], [2.766, 7.594, 21.397], [6.901, 2.348, 21.688], [7.558, 4.71, 13.129], [1.59, 4.273, 17.564], [4.24, 7.594, 22.789], [4.237, 4.094, 22.788], [0.85, 10.139, 17.89], [10.734, 7.593, 21.197], [5.537, 9.344, 23.16], [9.653, 8.172, 15.043], [3.094, 5.844, 23.209], [5.81, 10.875, 17.844], [1.373, 2.611, 19.616], [9.493, 7.595, 22.788], [8.347, 9.351, 23.214], [9.449, 9.894, 18.923], [2.713, 7.248, 18.558], [8.286, 0.788, 16.88], [5.486, 7.595, 21.204], [10.789, 5.843, 23.154], [5.486, 4.095, 21.205], [2.766, 4.096, 21.392], [10.789, 9.34, 23.156], [0.672, 1.527, 17.16], [1.473, 8.908, 19.501], [6.947, 2.315, 19.553], [4.166, 8.733, 19.07], [7.709, 0.604, 18.727], [3.278, 2.718, 16.071], [8.015, 7.598, 21.404], [8.081, 5.422, 17.809], [10.818, 4.318, 19.115], [4.676, 5.436, 15.154], [2.756, 10.913, 18.299], [6.774, 6.858, 14.983], [10.851, 7.994, 17.526], [7.117, 2.752, 15.123], [4.331, 8.134, 14.8], [0.774, 6.059, 14.675], [2.241, 4.739, 15.533], [7.746, 8.999, 15.796], [9.228, 3.698, 18.025], [8.517, 5.023, 15.815], [7.849, 8.35, 10.069], [6.535, 9.218, 11.832], [9.326, 2.691, 16.068], [9.479, 5.896, 19.223], [1.913, 1.216, 14.962], [0.67, 3.111, 14.99], [5.428, 1.748, 16.136], [8.311, 5.882, 10.301], [9.181, 6.329, 13.993], [4.054, 10.838, 15.1], [8.434, 4.092, 11.278], [6.33, 4.385, 17.344]]}, "notes_on_the_results": {"known_limit": "Where our DFT code holds a lanthanide's 4f shell in the core, it uses pslibrary's PAW files with an added f projector. That projector was set by agreement with VASP, so a repeat in VASP isn't wholly independent. "}, "run_times": ["melt and quench of 2 cells with the learned potential PET-MAD, 64 runs (163 atoms): 2,611 to 8,496 s each on 4 vCPUs (AMD EPYC, Intel Xeon).", "r²SCAN relaxation in our DFT code, 128 runs (163 atoms): 133 to 1,072 s each on 16 vCPUs (AMD EPYC, Intel Xeon).", "HSE06 single point in our DFT code, 4 runs (163 atoms): 507 to 1,267 s each on 16 vCPUs (AMD EPYC, Intel Xeon)."]}